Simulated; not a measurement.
{"formula": "Ba4PaIr3O12", "space_group": "R-3m", "property": "band gap", "method": {"name": "HSE06, without phonons or spin–orbit coupling, but for the values that name the coupling", "program": "dft", "known_error": "In our three tests on gaps that end in an empty f level, HSE06 without spin–orbit coupling lay 0 to 1.1 eV above the measured optical gap."}, "notes": ["In our tests on eight semiconductors of Ru or Ir, HSE06's gaps were 0.3 eV wider than measured on average, and r²SCAN's were the nearer in six.", "HSE06's band edges were sought on its k-mesh, at points where the ground state's bands lie at or near their edges, and where its own levels pointed to a narrower gap. So a place that symmetry doesn't fix is usually taken from those bands, and is only rough.", "The change that spin–orbit coupling makes to the gap is from HSE06 made self-consistent with it.", "Coordinates of k are in the reciprocal axes of the conventional cell.", "The remaining notes are on the crystal's structure and ground state.", "Few compounds of Pa have been made, so a missing competing phase is likelier than usual."], "structure": {"cell": {"a": 5.891, "c": 29.408}, "sites": [["Ba", "6c", 0, 0, 0.1327], ["Ba", "6c", 0, 0, 0.2797], ["Pa", "3a", 0, 0, 0], ["Ir", "3b", 0, 0, 0.5], ["Ir", "6c", 0, 0, 0.415], ["O", "18h", 0.1592, 0.8408, 0.4582], ["O", "18h", 0.1615, 0.8385, 0.6241]], "relaxed_in": "r²SCAN", "starting_structure": "a guess, made by putting other elements into another crystal's structure, and relaxing or resizing it with learned potentials"}, "values": {"band_gap_eV": 1.69, "gap_type": "indirect", "valence_top_at": "zone-boundary point k = (0, 0.5, 1)", "conduction_bottom_at": "Γ", "least_direct_gap_eV": 1.87, "least_direct_gap_at": "near k = (0, 0.46, 0.24)", "band_gap_with_spin_orbit_eV": 1.55, "least_direct_gap_with_spin_orbit_eV": 1.66}, "ground_state": {"method": "r²SCAN", "program": "dft", "energy_above_hull_meV_per_atom": 0, "band_gap_eV": 0.77, "band_gap_with_spin_orbit_eV": 0.81, "magnetic_order": "none"}, "notes_on_the_results": {"notes": ["The remaining notes are on the crystal's structure and ground state.", "The crystal's relaxation began in space group C2/m with 20 atoms in the primitive cell, and ended within 0.03 Å of the higher symmetry of space group R-3m."]}, "run_times": {"this_property": ["HSE06 single point with band energies, 2 runs (20 atoms): 2.9 min (64 k-points, bands at 5 k-points) and 3.2 min (15 k-points, bands at 2 k-points) on 16 vCPUs (AMD EPYC).", "HSE06+SOC single point with band energies (20 atoms, 15 k-points, bands at 2 k-points): 3.7 min on 32 vCPUs (Intel Xeon).", "Together these used 3.6 vCPU-hours."]}}